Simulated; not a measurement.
{"step": "CH2OH* → HCHO* + H*", "face": "NiSi(010)", "about": "Part of a network of reactions for the thermal atomic layer deposition of NiSi on itself. The slab was cut from the crystal at rev-vdW-DF2's lattice (a = 5.156, b = 3.364, c = 5.600 Å), and is 6.7 Å thick, with its lowest 40% of atoms held and Ni and Si outermost. In rev-vdW-DF2 its surface energy is 16% above that of the lowest face that was tried, (111), at chemical potentials midway between those of the film's equilibria with its two neighbouring solids. In rev-vdW-DF2's tests of this slab with Cl, CO and an adatom, a finer k-mesh than the energies' moved an energy of adsorption by up to 0.01 eV (0.9%), a wider cell (where the site was the same) by 0.05 eV (3.9%), and more held layers by 0.03 eV (2.3%), where the percentages are of those energies' mean size. Large adsorbates in the wide cell also shift the top atoms sideways, by up to 0.5 Å, which those tests don't cover. ", "method": "Plane-wave PAW DFT in our DFT code. rev-vdW-DF2 made the structures and vibrations, from starts that learned potentials proposed, and r²SCAN+rVV10, optB88-vdW and RPBE are single points on those structures. optB88-vdW is close kin to rev-vdW-DF2, so their agreement shows little, and RPBE has no dispersion, so it binds large fragments too weakly. A star marks what is adsorbed. Each fragment is alone in its cell on a clean face, where a film that grows is crowded and rough. Energies are electronic, with no zero-point energy unless they say so. The slab is Ni40Si40, with its lowest 32 atoms held, in a cell of 1.16 nm² by 22.5 Å, with a dipole correction. Its k-mesh is 2×2 shifted for structures and 3×3 shifted for energies, which are extrapolated from a Gaussian smearing of 0.2 eV. Each energy had a search for lower electronic states. rev-vdW-DF2's also tested for a magnet, and the other methods have spin only where it found one. Wavenumbers are with the slab held still, so by the reduced mass the stretch of a bond to one of its atoms is too low, by up to about half where that atom is much the lighter. Reactants and products are each at their lowest found, and apart, from runs that aren't among those timed here. Atoms count as bonded within 1.22 times the sum of their covalent radii plus 0.1 Å, and hollows of different stacking aren't told apart.", "search": "The learned potential PET-MAD began 18 scans and 40 guesses with the bonds half made, and refined the lowest, which it also tried at 24 other places. Another learned potential climbed from 32 copies of the lowest tops. DFT tried 2 of the lowest paths, and a lower one may exist. Moves between sites and conformers are taken to be faster than the step. One calculator jumped between all these structures, which is the likely cause of any warning on its trajectory's energy.", "known_errors": ["Against 15 barriers of small molecules on Ru, Rh, Ir and NiAl, derived from measurements (three are those of functionals that match molecular beams, one of them RPBE), the mean absolute error was 0.41 eV (46% of the mean size) in rev-vdW-DF2, 0.50 (55%) in r²SCAN+rVV10, 0.35 (39%) in optB88-vdW and 0.16 (18%) in RPBE. On average rev-vdW-DF2 put the 7 from the gas 0.56 eV (77%) too low, the 5 splittings on the surface 0.29 eV (31%) too low and the 3 recombinations 0.28 eV (22%) too high. In rev-vdW-DF2, 29 differences between them of over 0.2 eV (0.87 on average) were 58% off, and 86% had the right sign. So rev-vdW-DF2 missed our pass mark (0.2 eV and 25%, with differences under 50% off and 85% right in sign). RPBE met it. Trends between faces are barely tested. No measured case had a halogen, a precursor or a large ligand, or was on Mo or a silicide.", "A random 162 steps were searched again on PET-MAD alone, about three times as hard and from another seed. In rev-vdW-DF2 its top was over 0.1 eV lower (about 14% of a typical barrier) in 24, and that much higher in 11. Only 10 of the lower ones were converged saddles that lead to the products, and those were at most 0.5 eV lower.", "As a test of the program alone, VASP made r²SCAN+rVV10 single points on the same structures for 1099 steps of smaller fragments without spin. Its barriers differed from our DFT code's by a mean 0.004 eV (0.6% of their mean size), and by at most 0.03."], "outcome": "The top is a saddle that was converged on DFT's forces, with a negative curvature along its mode. DFT relaxations from its two sides gave the structures before and after it. Those could stop at 0.05 eV/Å, so either may be a shelf and no true minimum.", "top_above_the_reactants_eV": {"rev-vdW-DF2": 0.35, "r²SCAN+rVV10": 0.39, "optB88-vdW": 0.35, "RPBE": 0.41, "range": "0.06 eV, 16% of their mean size (0.04 eV without RPBE)"}, "reaction_energy_eV": {"rev-vdW-DF2": -0.81, "r²SCAN+rVV10": -0.96, "optB88-vdW": -0.89, "RPBE": -0.84, "range": "0.15 eV, 17% of their mean size (0.15 eV without RPBE)", "signs": "agree"}, "rates": {"about": "By transition-state theory, at kT/h over the highest in free energy of the top and the two sides, with no tunnelling, diffusion or count of equivalent paths. Where two fragments meet, a constant is per site, and is to be multiplied by both coverages. The adsorbate's atoms vibrate harmonically on a rigid slab, with imaginary modes and those under 50 cm⁻¹ raised to that, which understates the entropy of what is loosely bound.", "°C": [200, 300, 400], "forward": {"rev-vdW-DF2_zero_point_change_to_the_top_eV": -0.19, "rev-vdW-DF2_prefactor_over_the_top_at_300_°C_per_s": "6.0e+12", "log10_rate_constant_per_s": {"rev-vdW-DF2": [11.1, 11.4, 11.7], "r²SCAN+rVV10": [10.6, 11.1, 11.4], "optB88-vdW": [11.0, 11.4, 11.6], "RPBE": [10.4, 10.8, 11.2], "range": [0.7, 0.6, 0.5], "range_without_RPBE": [0.5, 0.3, 0.3]}}, "backward": {"rev-vdW-DF2_zero_point_change_to_the_top_eV": -0.09, "rev-vdW-DF2_prefactor_over_the_top_at_300_°C_per_s": "3.8e+12", "log10_rate_constant_per_s": {"rev-vdW-DF2": [1.2, 3.2, 4.7], "r²SCAN+rVV10": [-0.9, 1.5, 3.2], "optB88-vdW": [0.3, 2.5, 4.0], "RPBE": [0.2, 2.4, 4.0], "range": [2.1, 1.7, 1.5], "range_without_RPBE": [2.1, 1.7, 1.5]}}}, "in_rev-vdW-DF2": {"apart": {"CH2OH*": "C to 1 Si; O to 1 Si", "HCHO*": "C to 1 Si; O to 1 Si", "H*": "H to 1 Si"}, "along_the_path": {"before": {"eV_against_the_top_on_the_structures_mesh": -0.35, "parting_O4–H5_Å": 1.0, "bonded": "C to 1 Si; O to 1 Si"}, "top": {"eV_against_the_top_on_the_structures_mesh": 0.0, "parting_O4–H5_Å": 1.39, "bonded": "C to 1 Si; O to 1 Si; H to 1 Ni"}, "after": {"eV_against_the_top_on_the_structures_mesh": -0.58, "parting_O4–H5_Å": 2.63, "bonded": "C to 1 Si; O to 1 Si; H to 1 Ni and 1 Si"}}, "at_the_top": {"bonds_to_the_slab_Å": {"C1–Si(s)": [1.95], "O4–Si(s)": [1.78], "H5–Ni(s)": [1.69]}, "own_bonds_Å": {"C1–H2": 1.1, "C1–H3": 1.1, "C1–O4": 1.47}, "bader_charge_e": -1.13, "bader_charges_e": {"C1": -0.21, "H2": 0.05, "H3": 0.04, "O4": -1.2, "H5": 0.18}, "work_function_eV": {"clean": 5.01, "with_it": 4.8}, "d_band_centre_of_the_bonded_atoms_when_clean_eV": -1.77, "largest_move_of_a_slab_atom_Å": 0.16, "wavenumbers_cm-1": "957i 165 279 342 497 524 634 710 797 875 1168 1199 1382 2930 3003", "structure_Å": "C1 0.00 0.00 1.66; H2 0.73 -0.01 2.48; H3 -0.92 0.50 2.00; O4 -0.32 -1.40 1.37; H5 0.82 -2.03 0.87; Si(s) 0.75 0.85 0.07; Si(s) -1.37 -1.57 -0.05; Ni(s) 2.13 -2.55 -0.05"}}, "run_times": ["a search for a fragment's poses with the learned potential PET-MAD (85 atoms): 160 s on 16 vCPUs (Intel Xeon).", "a search for a step's saddles with the learned potential PET-MAD (85 atoms): 487 s on 16 vCPUs (Intel Xeon).", "rev-vdW-DF2 search for a saddle and its ends in our DFT code, with the learned potential PET-MAD choosing the steps (85 atoms): 827 s on 16 vCPUs (AMD EPYC).", "rev-vdW-DF2 relaxation of a slab in our DFT code (80 atoms): 40 s on 16 vCPUs (Intel Xeon).", "rev-vdW-DF2 single point on a slab in our DFT code, with a search for lower electronic states, 3 runs (80 to 85 atoms): 25 to 288 s each on 16 vCPUs (AMD EPYC, Intel Xeon).", "r²SCAN+rVV10 single point on a slab in our DFT code, with a search for lower electronic states, 2 runs (80 to 85 atoms): 243 to 251 s each on 16 vCPUs (Intel Xeon).", "optB88-vdW single point on a slab in our DFT code, with a search for lower electronic states, 2 runs (80 to 85 atoms): 48 to 55 s each on 16 vCPUs (AMD EPYC, Intel Xeon).", "RPBE single point on a slab in our DFT code, with a search for lower electronic states, 2 runs (80 to 85 atoms): 28 to 61 s each on 16 vCPUs (AMD EPYC).", "searches for saddles and their ends with a learned potential, and not DFT (85 atoms): 19 s on one shared H100.", "rev-vdW-DF2 force constants of an adsorbate by finite differences in our DFT code (85 atoms): 626 s on 16 vCPUs (Intel Xeon)."]}